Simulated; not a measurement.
{"material": "amorphous Si oxynitride with 21% N", "nominal_atomic_percent": {"N": 13.53, "O": 50.89, "Si": 35.59}, "how_its_cells_were_made": "The learned potential PET-MAD-S 1.6 cooled 6 melts of about 103 atoms (starting temperature 4000 to 4400 K) at 88 to 96 K/ps, with its pressure corrected to DFT's, to 45% of their starting temperature, and then to 300 K in a few ps. VASP, in r²SCAN+rVV10 without spin, then relaxed each glass's atoms and volume at 0 K. Springs kept the hot anions from pairing. So fast a quench leaves more disorder than a real glass has, and the composition may really crystallise or unmix.", "cell": "Number 4 of 6. One cell's values scatter about the glass's.", "atoms_in_the_cell": {"N": 14, "O": 53, "Si": 37}, "structure": {"method": "A learned potential's quench, last relaxed in r²SCAN+rVV10 by our DFT code.", "cubic_cell_side_angstrom": 11.356, "positions_angstrom": {"N": [[0.33, 6.02, 5.94], [10.93, 5.21, 10.29], [1.44, 8.98, 2.7], [8.43, 3.88, 9.39], [6.93, 3.75, 6.92], [7.07, 4.53, 0.46], [10.96, 11.25, 9.67], [0.31, 6.57, 3.38], [6.7, 1.93, 10.52], [1.32, 0.58, 2.42], [1.53, 10.19, 0.25], [9.22, 6.47, 4.9], [5.95, 10.85, 8.76], [0.25, 7.55, 0.53]], "O": [[10.85, 2.78, 9.22], [2.0, 4.31, 4.43], [5.54, 1.06, 2.46], [9.4, 4.78, 7.0], [3.48, 9.99, 4.72], [3.75, 10.46, 2.17], [6.79, 7.6, 4.84], [9.28, 3.06, 0.08], [0.61, 1.27, 7.53], [6.85, 5.01, 4.89], [4.5, 4.19, 5.56], [5.74, 8.1, 8.82], [6.23, 9.43, 6.55], [10.89, 4.09, 4.13], [8.27, 9.88, 4.97], [5.4, 11.09, 0.1], [10.63, 8.7, 5.16], [5.85, 9.79, 3.88], [4.32, 4.18, 0.38], [2.45, 4.97, 7.06], [10.3, 10.88, 3.61], [4.24, 7.99, 2.81], [8.67, 4.03, 2.63], [10.4, 11.09, 6.14], [2.24, 7.71, 7.47], [0.97, 1.5, 11.33], [5.4, 6.08, 7.18], [5.23, 6.59, 0.81], [1.03, 9.97, 7.39], [8.09, 8.96, 8.4], [5.52, 5.55, 9.78], [7.65, 6.28, 8.36], [9.39, 6.05, 1.01], [3.85, 1.3, 4.43], [6.26, 2.43, 4.55], [9.4, 7.49, 10.19], [3.94, 0.26, 6.8], [8.82, 2.83, 4.88], [1.63, 0.27, 5.44], [10.06, 8.24, 2.7], [4.23, 1.03, 9.42], [2.06, 3.32, 1.64], [7.46, 6.24, 2.67], [3.15, 5.71, 2.11], [3.44, 1.32, 0.92], [10.31, 1.95, 2.79], [1.34, 8.45, 9.64], [2.97, 7.85, 0.4], [9.92, 7.26, 7.54], [3.34, 9.88, 8.63], [2.92, 6.49, 5.3], [10.49, 11.29, 1.04], [4.4, 3.43, 2.91]], "Si": [[1.53, 8.5, 11.24], [5.77, 4.84, 6.27], [4.31, 9.46, 3.45], [7.65, 6.39, 4.24], [10.37, 7.48, 4.1], [7.72, 3.16, 10.82], [8.18, 5.2, 1.59], [10.41, 6.51, 11.15], [5.56, 5.19, 0.04], [0.58, 11.29, 6.62], [6.54, 9.41, 8.16], [5.98, 6.55, 8.64], [9.88, 10.13, 4.95], [9.71, 3.22, 3.53], [4.63, 0.34, 1.34], [8.13, 4.5, 7.95], [5.75, 0.69, 10.1], [1.91, 1.75, 1.26], [3.23, 0.12, 5.36], [0.29, 7.87, 2.21], [1.98, 9.07, 8.31], [0.63, 5.25, 4.34], [3.46, 4.14, 1.76], [1.87, 10.34, 1.94], [10.07, 6.12, 6.39], [8.88, 7.58, 8.71], [7.37, 3.3, 5.28], [4.28, 11.18, 8.33], [10.04, 3.85, 10.16], [6.81, 9.21, 5.06], [1.87, 6.47, 6.61], [4.98, 2.09, 3.59], [3.04, 4.87, 5.53], [11.25, 1.3, 8.96], [3.84, 7.07, 1.52], [10.92, 0.49, 2.5], [0.25, 11.32, 11.18]]}}, "density": {"method": "The volume that VASP's r²SCAN+rVV10 gave after the learned potential's quench.", "known_error": "It was 4% from the measured density (root mean square) in 45 oxide glasses and dense films.", "g_per_cm3": 2.36}, "thermal_conductivity": {"method": "Calculated by the harmonic theory of Allen and Feldman, in r²SCAN+rVV10 without spin, by our plane-wave PAW DFT code. That relaxed the cell's atoms again at its volume, to 0.003 eV/Å, and found its force constants by perturbation theory, at 500 eV and Γ. They were interpolated to 4×4×4 wavevectors, with the long-ranged forces of the Born charges. A mode's diffusivity sums its couplings to the others by the heat flux, and we gave that sum's delta function a Gaussian's standard deviation of 1.5 meV, which is four spacings of the lower half of the modes. The modes have Bose–Einstein statistics, and the structure is frozen at every temperature. Anharmonicity, the long free paths of sound waves, any electrons' heat and a film's interfaces are left out.", "known_error": "It usually reads low, and it failed its check on films. For about 55 bulk oxide glasses at room temperature, it gave a median 0.8 of the measured value, and 0.65 to 1.1 for eight in ten. About a quarter of those were measured as diffusivities, which we multiplied by our own heat capacities. For 19 oxide and nitride films the median was 0.8 too, but that range was 0.5 to 1.6, and it predicted the changes between one laboratory's films no better than assuming none. In–Zn and In–Ga–Zn oxides read 0.45 to 0.75, and no oxide of Hf or Zr could be checked. Other temperatures are nearly unchecked, and the cold values can be much lower still, as Si₃N₄'s was at 100 K.", "at_300_k_w_per_m_k": 0.914, "along_x_y_and_z_at_300_k_w_per_m_k": [0.871, 0.88, 0.992], "by_temperature_w_per_m_k": {"100 K": 0.428, "150 K": 0.615, "200 K": 0.746, "250 K": 0.842, "300 K": 0.914, "400 K": 1.01, "500 K": 1.08, "600 K": 1.12}}, "dielectric_response": {"method": "Perturbation theory in r²SCAN+rVV10 by our DFT code, on a shifted 2×2×2 mesh, with the ions' part from the harmonic modes at Γ. One soft mode can dominate that part in a cell.", "known_error": "These weren't themselves checked against measurements. In 356 oxide cells both constants were a median 2% above those of a method in VASP, whose static constant erred by about 25% against measured oxides. That one was 1.6 to 1.8 times too high for five of nine films with much La or Zr, and only 0.4 to 0.6 of the four highest measured constants, those of Nb₂O₅, SrTa₂O₆, LaLuO₃ and a bismuth borate.", "electronic_dielectric_constant": 2.47, "static_dielectric_constant": 4.58, "mean_born_charges_e": {"N": -1.98, "O": -1.68, "Si": 3.15}}, "run_times": ["r²SCAN+rVV10 relaxation, perturbation theory with a field and Allen–Feldman sums in our DFT code (104 atoms): 441 s on 16 vCPUs (AMD EPYC)."]}